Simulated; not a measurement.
{"material": "amorphous CaO on InP", "family": "amorphous insulators on silicon, germanium and other cubic channels", "design": {"channel": "InP", "host": "Ca", "guest": null, "share": 0.3, "nitrogen": 0}, "what": "one periodic stack of amorphous CaO and InP(001), with two interfaces", "formula": "Ca77In48O89P40", "method": "A stack is periodic, with two abrupt interfaces on InP(001), and has no native oxide, interlayer, hydrogen or fixed charge. Both of the channel's faces end in In. The insulator has just enough extra anions to take the electrons of the faces' cut bonds. The insulator was melted and quenched between the faces by the learned potential PET-MAD, with every mass set to 25 u, under restraints that keep the channel whole, its back bonds free of anions, the anions apart and the film unpolarised. Then r²SCAN relaxed it for up to about eight steps at one k-point, with the channel's inner planes held, and lined up the two sides by the potentials at their atoms. The insulator's edges are medians over 6 cells of the glass alone, which PET-MAD quenched and r²SCAN relaxed. They are from PBE0 with 1/ε∞ of exact exchange, in one snapshot of PET-MAD's zero-point and 300 K vibrations. The channel's edges are HSE06's at r²SCAN's lattice, with the valence edge raised as spin–orbit coupling raises r²SCAN's. The code is our DFT code, but for the channel's lattice and spin–orbit shift and the glass's ε∞, which are VASP's.", "check_against_measurements": {"summary": "This method failed its check, against internal photoemission from one group on 12 channels and photoemission from seven groups on silicon. Between channels, a change in the insulator's conduction edge over the channel's valence edge was 0.68 eV off (root mean square), where 0.5 was allowed and predicting no change gives 0.70. A change of insulator was 0.69 eV off for electrons, against 0.64, and 0.87 for holes, against 0.92. Without silica, both were about twice as far off as predicting no change. Against internal photoemission, the conduction edges of insulators other than silica lay 0.5 eV too low on silicon, on average, and 0.5 eV too high on germanium. Barriers for holes were 0.7 eV too high on average, and Al₂O₃'s and HfO₂'s on silicon 0.9 to 2.3 eV too high. Nine of the alloy channels weren't compared, SiGe among them. The channel's gap, which the barrier for electrons subtracts, is unchecked, as are the density, the permittivity and the bonds.", "properties": {}}, "caveats": ["The potential feels no long-range field, and it sets where the ions near the interface end up, and so the interface's dipole. Melting eight pairs again in r²SCAN moved their mean barriers by up to 0.7 eV, and the standard errors leave that out.", "A stack has a gap if r²SCAN gives it over 0.3 eV at its one k-point. The others are averaged in, and the mean is unsound if they are the majority.", "By our own rule, a cell is partly crystallised if its cations' strongest Bragg peak is over half a perfect crystal's. Glassy ones have 0.15 to 0.4 of it, and some lie between.", "The hybrid's gaps of these glasses can miss those of real films by about 2 eV either way. Silica's is 9.9 eV against a measured 8.9 (Afanas'ev and Stesmans, 2000)."], "this_stack": {"electron_barrier_ev": 1.737, "hole_barrier_ev": 1.702, "r2scan_gap_at_one_k_point_ev": 1.761}, "mean_of_all_stacks": {"electron_barrier_ev": 1.958, "hole_barrier_ev": 1.481, "percent_with_a_gap": 100.0}, "partly_crystallised": false, "strongest_bragg_peak_of_the_cations": 0.337, "mean_atom_of_the_channel_faces": {"bonds_to_insulator_anions": 2.25, "bonds_to_insulator_cations": 0.062, "bonds_along_the_face": 0.0, "share_with_under_four_bonds": 0.0}, "largest_force_left_ev_angstrom": 0.038, "quench_ps": 13.8, "structure_from_learned_potential": {"lattice_angstrom": [[11.81, 0.0, 0.0], [0.0, 11.81, 0.0], [0.0, 0.0, 38.037]], "sites_fractional": [["In", 0.0131, 0.0202, 0.3897], ["In", 0.2734, 0.2362, 0.3999], ["In", 0.9971, 0.4783, 0.3846], ["In", 0.216, 0.72, 0.3866], ["In", 0.5374, 0.0091, 0.3896], ["In", 0.7523, 0.2626, 0.3989], ["In", 0.4815, 0.481, 0.3825], ["In", 0.7224, 0.6926, 0.3893], ["P", 0.1401, 0.3562, 0.3532], ["P", 0.3859, 0.1176, 0.3531], ["P", 0.1217, 0.8744, 0.3501], ["P", 0.3653, 0.6235, 0.3487], ["P", 0.6284, 0.3661, 0.3508], ["P", 0.8711, 0.134, 0.3543], ["P", 0.6346, 0.8586, 0.3528], ["P", 0.8759, 0.6162, 0.3482], ["In", 0.0009, 0.2486, 0.3125], ["In", 0.2531, 0.0003, 0.3121], ["In", 0.9976, 0.7501, 0.3103], ["In", 0.2425, 0.4916, 0.3107], ["In", 0.4986, 0.2458, 0.3113], ["In", 0.7545, 0.0009, 0.313], ["In", 0.4986, 0.7504, 0.311], ["In", 0.7464, 0.4946, 0.3101], ["P", 0.125, 0.125, 0.2717], ["P", 0.375, 0.375, 0.2717], ["P", 0.125, 0.625, 0.2717], ["P", 0.375, 0.875, 0.2717], ["P", 0.625, 0.125, 0.2717], ["P", 0.875, 0.375, 0.2717], ["P", 0.625, 0.625, 0.2717], ["P", 0.875, 0.875, 0.2717], ["In", 0.0, 0.0, 0.2329], ["In", 0.25, 0.25, 0.2329], ["In", 0.0, 0.5, 0.2329], ["In", 0.25, 0.75, 0.2329], ["In", 0.5, 0.0, 0.2329], ["In", 0.75, 0.25, 0.2329], ["In", 0.5, 0.5, 0.2329], ["In", 0.75, 0.75, 0.2329], ["P", 0.125, 0.375, 0.194], ["P", 0.375, 0.125, 0.194], ["P", 0.125, 0.875, 0.194], ["P", 0.375, 0.625, 0.194], ["P", 0.625, 0.375, 0.194], ["P", 0.875, 0.125, 0.194], ["P", 0.625, 0.875, 0.194], ["P", 0.875, 0.625, 0.194], ["In", 0.0, 0.25, 0.1552], ["In", 0.25, 0.0, 0.1552], ["In", 0.0, 0.75, 0.1552], ["In", 0.25, 0.5, 0.1552], ["In", 0.5, 0.25, 0.1552], ["In", 0.75, 0.0, 0.1552], ["In", 0.5, 0.75, 0.1552], ["In", 0.75, 0.5, 0.1552], ["P", 0.125, 0.125, 0.1164], ["P", 0.375, 0.375, 0.1164], ["P", 0.125, 0.625, 0.1164], ["P", 0.375, 0.875, 0.1164], ["P", 0.625, 0.125, 0.1164], ["P", 0.875, 0.375, 0.1164], ["P", 0.625, 0.625, 0.1164], ["P", 0.875, 0.875, 0.1164], ["In", 0.9951, 0.0053, 0.0784], ["In", 0.2517, 0.2558, 0.0764], ["In", 0.9968, 0.5002, 0.0779], ["In", 0.2484, 0.7526, 0.0772], ["In", 0.5016, 0.0002, 0.0769], ["In", 0.7475, 0.2551, 0.076], ["In", 0.4978, 0.5027, 0.0754], ["In", 0.7415, 0.7574, 0.0772], ["P", 0.1216, 0.3794, 0.0378], ["P", 0.39, 0.1358, 0.0377], ["P", 0.1217, 0.8839, 0.0404], ["P", 0.3695, 0.6364, 0.0349], ["P", 0.6227, 0.3737, 0.0345], ["P", 0.8805, 0.1305, 0.0368], ["P", 0.6183, 0.8773, 0.0349], ["P", 0.8733, 0.6327, 0.0401], ["In", 0.0236, 0.2372, 0.9971], ["In", 0.2504, 0.0137, 0.0049], ["In", 0.9932, 0.7639, 0.0027], ["In", 0.2104, 0.536, 0.0004], ["In", 0.5209, 0.1829, 0.9843], ["In", 0.766, 0.9898, 0.0003], ["In", 0.4773, 0.78, 0.9896], ["In", 0.7274, 0.5381, 0.0026], ["O", 0.4677, 0.9319, 0.4337], ["Ca", 0.0398, 0.5597, 0.7063], ["O", 0.3331, 0.1645, 0.4496], ["O", 0.0338, 0.4773, 0.6506], ["Ca", 0.3891, 0.3866, 0.6998], ["Ca", 0.518, 0.0228, 0.8241], ["O", 0.1102, 0.7426, 0.7012], ["O", 0.4638, 0.3921, 0.7598], ["O", 0.4164, 0.8609, 0.8326], ["O", 0.3392, 0.891, 0.978], ["Ca", 0.9496, 0.2599, 0.8998], ["O", 0.6624, 0.9185, 0.5906], ["O", 0.7763, 0.1684, 0.5384], ["Ca", 0.9792, 0.7299, 0.4346], ["Ca", 0.1598, 0.4594, 0.8797], ["O", 0.5384, 0.1421, 0.5011], ["O", 0.6738, 0.9035, 0.7059], ["O", 0.6668, 0.4717, 0.5099], ["O", 0.1944, 0.4292, 0.7104], ["Ca", 0.1749, 0.4602, 0.7697], ["O", 0.6745, 0.8496, 0.8184], ["Ca", 0.0868, 0.786, 0.636], ["O", 0.4613, 0.8264, 0.6636], ["O", 0.7807, 0.5353, 0.8219], ["Ca", 0.9627, 0.4711, 0.8219], ["Ca", 0.0814, 0.9506, 0.7073], ["O", 0.553, 0.3289, 0.9536], ["O", 0.8729, 0.4011, 0.4149], ["O", 0.1976, 0.9758, 0.4914], ["Ca", 0.6522, 0.5212, 0.6953], ["Ca", 0.8633, 0.5742, 0.6422], ["Ca", 0.2517, 0.9605, 0.8439], ["O", 0.7731, 0.6974, 0.5403], ["Ca", 0.1575, 0.4155, 0.5219], ["Ca", 0.7734, 0.7695, 0.4866], ["O", 0.8442, 0.5877, 0.7026], ["Ca", 0.5319, 0.2335, 0.9009], ["O", 0.4233, 0.185, 0.7042], ["O", 0.1241, 0.3714, 0.4632], ["Ca", 0.2874, 0.6995, 0.8237], ["O", 0.9318, 0.0633, 0.9083], ["Ca", 0.0821, 0.7396, 0.765], ["O", 0.5552, 0.0403, 0.8828], ["Ca", 0.1095, 0.3036, 0.6729], ["Ca", 0.2813, 0.0944, 0.6713], ["Ca", 0.4887, 0.9963, 0.7092], ["Ca", 0.7651, 0.1322, 0.4779], ["O", 0.9466, 0.3204, 0.9564], ["Ca", 0.6799, 0.7, 0.9348], ["O", 0.9233, 0.7174, 0.609], ["O", 0.182, 0.8568, 0.8011], ["Ca", 0.4001, 0.964, 0.9265], ["Ca", 0.7258, 0.9293, 0.7633], ["O", 0.2749, 0.763, 0.4364], ["Ca", 0.5667, 0.8413, 0.8776], ["O", 0.6379, 0.124, 0.4159], ["O", 0.48, 0.0495, 0.6372], ["O", 0.7064, 0.304, 0.4525], ["Ca", 0.7891, 0.9861, 0.5514], ["O", 0.2792, 0.6801, 0.6277], ["O", 0.4606, 0.5927, 0.8174], ["O", 0.7773, 0.5174, 0.9488], ["O", 0.4374, 0.7919, 0.7471], ["Ca", 0.4117, 0.5834, 0.754], ["O", 0.0462, 0.2288, 0.6023], ["O", 0.4369, 0.5892, 0.6958], ["O", 0.2402, 0.6302, 0.7714], ["Ca", 0.2697, 0.2617, 0.8441], ["O", 0.5291, 0.6086, 0.5835], ["Ca", 0.3608, 0.8974, 0.6148], ["Ca", 0.1845, 0.7375, 0.9181], ["Ca", 0.7484, 0.3079, 0.9565], ["O", 0.9625, 0.91, 0.6644], ["O", 0.1467, 0.398, 0.8251], ["Ca", 0.9397, 0.3474, 0.47], ["Ca", 0.4695, 0.7417, 0.4373], ["O", 0.3426, 0.1111, 0.813], ["Ca", 0.4427, 0.2025, 0.7618], ["O", 0.6794, 0.1083, 0.9669], ["O", 0.8008, 0.6656, 0.4371], ["Ca", 0.1167, 0.0733, 0.9201], ["O", 0.1465, 0.1092, 0.4124], ["Ca", 0.4739, 0.6462, 0.6395], ["Ca", 0.24, 0.5037, 0.4475], ["O", 0.5869, 0.6275, 0.9828], ["O", 0.6728, 0.6788, 0.6548], ["O", 0.6278, 0.6134, 0.7532], ["Ca", 0.5689, 0.7431, 0.7076], ["Ca", 0.9754, 0.7697, 0.5531], ["Ca", 0.9914, 0.9627, 0.4862], ["O", 0.5704, 0.7587, 0.485], ["Ca", 0.5122, 0.2325, 0.4481], ["Ca", 0.7204, 0.7293, 0.5957], ["O", 0.5478, 0.0399, 0.7662], ["Ca", 0.5369, 0.0732, 0.5789], ["O", 0.098, 0.1225, 0.6826], ["Ca", 0.9695, 0.1916, 0.5436], ["O", 0.8723, 0.8654, 0.9761], ["Ca", 0.6, 0.4845, 0.7959], ["Ca", 0.7356, 0.0563, 0.9063], ["O", 0.2893, 0.3011, 0.646], ["Ca", 0.5657, 0.9498, 0.4856], ["O", 0.096, 0.6441, 0.9748], ["O", 0.372, 0.0039, 0.5612], ["Ca", 0.2765, 0.6243, 0.5669], ["Ca", 0.6312, 0.2837, 0.5313], ["Ca", 0.4822, 0.241, 0.6434], ["Ca", 0.8239, 0.6274, 0.7608], ["Ca", 0.5353, 0.7532, 0.796], ["Ca", 0.3463, 0.1109, 0.5124], ["Ca", 0.964, 0.5405, 0.9378], ["O", 0.1894, 0.4555, 0.5825], ["Ca", 0.2217, 0.5017, 0.6403], ["O", 0.9673, 0.3942, 0.5309], ["O", 0.1529, 0.1336, 0.9756], ["O", 0.3834, 0.3854, 0.4175], ["O", 0.8827, 0.8114, 0.7522], ["Ca", 0.2303, 0.2637, 0.5889], ["Ca", 0.1781, 0.9643, 0.5569], ["Ca", 0.275, 0.9724, 0.4367], ["O", 0.6337, 0.6216, 0.8826], ["Ca", 0.306, 0.7616, 0.6972], ["Ca", 0.7569, 0.4662, 0.8834], ["Ca", 0.1902, 0.7576, 0.4953], ["O", 0.9717, 0.9138, 0.4291], ["Ca", 0.621, 0.9204, 0.6471], ["O", 0.515, 0.8066, 0.9353], ["O", 0.1875, 0.9616, 0.6227], ["O", 0.2214, 0.9271, 0.9014], ["Ca", 0.2881, 0.2865, 0.9351], ["O", 0.2807, 0.9549, 0.7134], ["O", 0.7492, 0.8468, 0.8972], ["O", 0.8001, 0.4709, 0.5972], ["O", 0.3896, 0.3529, 0.8814], ["O", 0.1689, 0.7744, 0.555], ["O", 0.9572, 0.4495, 0.8828], ["O", 0.98, 0.9766, 0.5518], ["O", 0.7544, 0.9525, 0.4939], ["O", 0.265, 0.6198, 0.8784], ["O", 0.1544, 0.2434, 0.894], ["Ca", 0.7722, 0.7211, 0.8502], ["O", 0.2572, 0.5759, 0.504], ["Ca", 0.5774, 0.6297, 0.5275], ["O", 0.2924, 0.4606, 0.9584], ["O", 0.5422, 0.2673, 0.5847], ["Ca", 0.9196, 0.87, 0.9179], ["Ca", 0.8446, 0.7976, 0.693], ["Ca", 0.4423, 0.544, 0.8746], ["O", 0.1993, 0.2208, 0.5308], ["Ca", 0.7043, 0.495, 0.4504], ["O", 0.0028, 0.5536, 0.7693], ["O", 0.409, 0.1435, 0.9431], ["Ca", 0.1456, 0.1829, 0.4711], ["Ca", 0.3276, 0.928, 0.7698], ["O", 0.9917, 0.7658, 0.4919], ["O", 0.5833, 0.5965, 0.4116], ["Ca", 0.9945, 0.4078, 0.5947], ["Ca", 0.4719, 0.4755, 0.9779], ["Ca", 0.8217, 0.5125, 0.5411], ["O", 0.1057, 0.5995, 0.4106], ["O", 0.9565, 0.1614, 0.4819], ["Ca", 0.0236, 0.0575, 0.6313], ["O", 0.7379, 0.2729, 0.8981], ["O", 0.5582, 0.4086, 0.6589], ["Ca", 0.613, 0.4387, 0.6033], ["O", 0.0004, 0.7055, 0.9085]]}, "structure_after_r2scan": {"lattice_angstrom": [[11.81, 0.0, 0.0], [0.0, 11.81, 0.0], [0.0, 0.0, 38.037]], "sites_fractional": [["In", 0.0113, 0.0215, 0.389], ["In", 0.2704, 0.238, 0.3999], ["In", 0.9943, 0.4786, 0.3846], ["In", 0.213, 0.7201, 0.3864], ["In", 0.5337, 0.0097, 0.3889], ["In", 0.747, 0.2639, 0.3986], ["In", 0.4782, 0.4819, 0.3821], ["In", 0.7184, 0.6918, 0.389], ["P", 0.1376, 0.3568, 0.3531], ["P", 0.3833, 0.1199, 0.3527], ["P", 0.1209, 0.8756, 0.3497], ["P", 0.3629, 0.6245, 0.3482], ["P", 0.6261, 0.3677, 0.3504], ["P", 0.8681, 0.1358, 0.3543], ["P", 0.6339, 0.8592, 0.3526], ["P", 0.8742, 0.6173, 0.3481], ["In", 0.9999, 0.248, 0.3126], ["In", 0.2533, 0.0004, 0.3121], ["In", 0.9973, 0.75, 0.3104], ["In", 0.2411, 0.4909, 0.3108], ["In", 0.4981, 0.2456, 0.3112], ["In", 0.7539, 0.0002, 0.3132], ["In", 0.4985, 0.7505, 0.3111], ["In", 0.7463, 0.495, 0.3101], ["P", 0.125, 0.125, 0.2717], ["P", 0.375, 0.375, 0.2717], ["P", 0.125, 0.625, 0.2717], ["P", 0.375, 0.875, 0.2717], ["P", 0.625, 0.125, 0.2717], ["P", 0.875, 0.375, 0.2717], ["P", 0.625, 0.625, 0.2717], ["P", 0.875, 0.875, 0.2717], ["In", 0.0, 0.0, 0.2329], ["In", 0.25, 0.25, 0.2329], ["In", 0.0, 0.5, 0.2329], ["In", 0.25, 0.75, 0.2329], ["In", 0.5, 0.0, 0.2329], ["In", 0.75, 0.25, 0.2329], ["In", 0.5, 0.5, 0.2329], ["In", 0.75, 0.75, 0.2329], ["P", 0.125, 0.375, 0.194], ["P", 0.375, 0.125, 0.194], ["P", 0.125, 0.875, 0.194], ["P", 0.375, 0.625, 0.194], ["P", 0.625, 0.375, 0.194], ["P", 0.875, 0.125, 0.194], ["P", 0.625, 0.875, 0.194], ["P", 0.875, 0.625, 0.194], ["In", 0.0, 0.25, 0.1552], ["In", 0.25, 0.0, 0.1552], ["In", 0.0, 0.75, 0.1552], ["In", 0.25, 0.5, 0.1552], ["In", 0.5, 0.25, 0.1552], ["In", 0.75, 0.0, 0.1552], ["In", 0.5, 0.75, 0.1552], ["In", 0.75, 0.5, 0.1552], ["P", 0.125, 0.125, 0.1164], ["P", 0.375, 0.375, 0.1164], ["P", 0.125, 0.625, 0.1164], ["P", 0.375, 0.875, 0.1164], ["P", 0.625, 0.125, 0.1164], ["P", 0.875, 0.375, 0.1164], ["P", 0.625, 0.625, 0.1164], ["P", 0.875, 0.875, 0.1164], ["In", 0.9949, 0.005, 0.0782], ["In", 0.2509, 0.256, 0.0766], ["In", 0.9963, 0.5003, 0.0778], ["In", 0.2478, 0.7527, 0.077], ["In", 0.5013, 0.0004, 0.0768], ["In", 0.7469, 0.2554, 0.076], ["In", 0.4976, 0.5024, 0.0752], ["In", 0.7419, 0.7569, 0.077], ["P", 0.1208, 0.3791, 0.0377], ["P", 0.3894, 0.1372, 0.0378], ["P", 0.121, 0.8836, 0.0398], ["P", 0.3695, 0.6369, 0.0347], ["P", 0.6213, 0.3728, 0.0341], ["P", 0.8795, 0.1304, 0.0367], ["P", 0.6181, 0.8763, 0.0348], ["P", 0.8725, 0.6321, 0.0395], ["In", 0.0218, 0.2376, 0.9969], ["In", 0.2498, 0.0154, 0.0049], ["In", 0.9921, 0.7633, 0.0019], ["In", 0.2095, 0.5362, 0.0003], ["In", 0.5185, 0.1819, 0.984], ["In", 0.7656, 0.9895, 0.0001], ["In", 0.4764, 0.7802, 0.9896], ["In", 0.7242, 0.538, 0.0022], ["O", 0.4632, 0.9315, 0.4326], ["Ca", 0.0331, 0.5604, 0.7054], ["O", 0.3293, 0.1641, 0.449], ["O", 0.0284, 0.4787, 0.6497], ["Ca", 0.3825, 0.3874, 0.6992], ["Ca", 0.5128, 0.0199, 0.8237], ["O", 0.1022, 0.744, 0.7004], ["O", 0.4632, 0.393, 0.7582], ["O", 0.41, 0.8584, 0.8327], ["O", 0.339, 0.8924, 0.9785], ["Ca", 0.9452, 0.2577, 0.8991], ["O", 0.6557, 0.9202, 0.5899], ["O", 0.7718, 0.1738, 0.5375], ["Ca", 0.9744, 0.7313, 0.4336], ["Ca", 0.1563, 0.4544, 0.8789], ["O", 0.534, 0.1412, 0.5005], ["O", 0.6665, 0.9051, 0.7057], ["O", 0.661, 0.4726, 0.5095], ["O", 0.1876, 0.4298, 0.7098], ["Ca", 0.1661, 0.4585, 0.769], ["O", 0.667, 0.8516, 0.8181], ["Ca", 0.0776, 0.7879, 0.6357], ["O", 0.453, 0.8277, 0.6637], ["O", 0.7745, 0.5344, 0.8214], ["Ca", 0.9563, 0.4714, 0.8217], ["Ca", 0.0728, 0.9508, 0.706], ["O", 0.5506, 0.3269, 0.9532], ["O", 0.8692, 0.4028, 0.4147], ["O", 0.192, 0.9773, 0.4908], ["Ca", 0.6426, 0.5231, 0.695], ["Ca", 0.8567, 0.5737, 0.6416], ["Ca", 0.2465, 0.9561, 0.8442], ["O", 0.7683, 0.6975, 0.5397], ["Ca", 0.1552, 0.4153, 0.5212], ["Ca", 0.7703, 0.7709, 0.4864], ["O", 0.8374, 0.586, 0.7019], ["Ca", 0.525, 0.2315, 0.9008], ["O", 0.4167, 0.1861, 0.704], ["O", 0.1233, 0.371, 0.4618], ["Ca", 0.2814, 0.6979, 0.823], ["O", 0.9264, 0.0612, 0.9073], ["Ca", 0.0756, 0.7396, 0.7644], ["O", 0.5491, 0.0391, 0.8826], ["Ca", 0.1025, 0.3058, 0.6722], ["Ca", 0.2731, 0.0972, 0.6716], ["Ca", 0.482, 0.9973, 0.7087], ["Ca", 0.7618, 0.1372, 0.478], ["O", 0.9441, 0.3188, 0.9558], ["Ca", 0.6751, 0.698, 0.9339], ["O", 0.9174, 0.7164, 0.6084], ["O", 0.175, 0.855, 0.8011], ["Ca", 0.3954, 0.9624, 0.9266], ["Ca", 0.7205, 0.9291, 0.7627], ["O", 0.2705, 0.7625, 0.4362], ["Ca", 0.5605, 0.8398, 0.8773], ["O", 0.6332, 0.1243, 0.4154], ["O", 0.4727, 0.0496, 0.6374], ["O", 0.7, 0.3055, 0.4514], ["Ca", 0.7824, 0.9916, 0.5513], ["O", 0.2743, 0.681, 0.6261], ["O", 0.4542, 0.5922, 0.8163], ["O", 0.7728, 0.5144, 0.9483], ["O", 0.4277, 0.7929, 0.7469], ["Ca", 0.4049, 0.5836, 0.7534], ["O", 0.0419, 0.2301, 0.6013], ["O", 0.4316, 0.5898, 0.6951], ["O", 0.2322, 0.6278, 0.7709], ["Ca", 0.2623, 0.2565, 0.8436], ["O", 0.536, 0.6119, 0.584], ["Ca", 0.3516, 0.8995, 0.6153], ["Ca", 0.1781, 0.7333, 0.9175], ["Ca", 0.7456, 0.3066, 0.956], ["O", 0.9522, 0.9126, 0.6634], ["O", 0.1395, 0.3933, 0.8243], ["Ca", 0.9389, 0.3504, 0.4694], ["Ca", 0.4656, 0.7419, 0.4373], ["O", 0.336, 0.1065, 0.8126], ["Ca", 0.4386, 0.2043, 0.7613], ["O", 0.6768, 0.1062, 0.9665], ["O", 0.7961, 0.667, 0.4368], ["Ca", 0.1103, 0.0698, 0.9204], ["O", 0.1445, 0.1104, 0.4114], ["Ca", 0.4682, 0.6491, 0.6389], ["Ca", 0.2372, 0.5065, 0.4469], ["O", 0.5843, 0.6266, 0.9825], ["O", 0.6679, 0.6861, 0.655], ["O", 0.621, 0.6167, 0.7529], ["Ca", 0.5609, 0.7454, 0.7076], ["Ca", 0.966, 0.7725, 0.5527], ["Ca", 0.9829, 0.9648, 0.4856], ["O", 0.5678, 0.7626, 0.4847], ["Ca", 0.5075, 0.2335, 0.4476], ["Ca", 0.7131, 0.73, 0.5951], ["O", 0.5425, 0.0414, 0.7657], ["Ca", 0.5277, 0.0727, 0.5794], ["O", 0.0892, 0.1248, 0.6821], ["Ca", 0.9662, 0.194, 0.5428], ["O", 0.8719, 0.8662, 0.9755], ["Ca", 0.5946, 0.486, 0.7948], ["Ca", 0.7297, 0.0551, 0.9061], ["O", 0.2832, 0.3011, 0.6457], ["Ca", 0.566, 0.9531, 0.4834], ["O", 0.0948, 0.6428, 0.9742], ["O", 0.3618, 0.0066, 0.5618], ["Ca", 0.2649, 0.6274, 0.5662], ["Ca", 0.623, 0.285, 0.5312], ["Ca", 0.4767, 0.2409, 0.6436], ["Ca", 0.8176, 0.627, 0.7597], ["Ca", 0.5285, 0.7539, 0.7952], ["Ca", 0.3409, 0.1096, 0.5122], ["Ca", 0.9603, 0.5371, 0.9377], ["O", 0.1851, 0.4552, 0.5816], ["Ca", 0.2169, 0.5031, 0.6397], ["O", 0.9646, 0.3965, 0.5298], ["O", 0.1522, 0.1355, 0.975], ["O", 0.3804, 0.3863, 0.417], ["O", 0.8747, 0.8104, 0.7513], ["Ca", 0.2263, 0.2637, 0.5884], ["Ca", 0.1695, 0.966, 0.5569], ["Ca", 0.27, 0.9724, 0.4361], ["O", 0.6272, 0.62, 0.882], ["Ca", 0.2992, 0.7628, 0.6974], ["Ca", 0.752, 0.4645, 0.8831], ["Ca", 0.1818, 0.7601, 0.4947], ["O", 0.9718, 0.9151, 0.4284], ["Ca", 0.6138, 0.9173, 0.6466], ["O", 0.5112, 0.8053, 0.935], ["O", 0.1774, 0.9624, 0.6227], ["O", 0.2152, 0.9235, 0.9019], ["Ca", 0.2801, 0.282, 0.9362], ["O", 0.2717, 0.9564, 0.713], ["O", 0.7438, 0.8441, 0.8966], ["O", 0.796, 0.4691, 0.5967], ["O", 0.3832, 0.3498, 0.8804], ["O", 0.1586, 0.7766, 0.5539], ["O", 0.9521, 0.4469, 0.8823], ["O", 0.9726, 0.9797, 0.5506], ["O", 0.7556, 0.9557, 0.4933], ["O", 0.2585, 0.6163, 0.8775], ["O", 0.1492, 0.2396, 0.8939], ["Ca", 0.764, 0.7203, 0.8491], ["O", 0.2504, 0.5782, 0.5035], ["Ca", 0.5746, 0.6326, 0.5274], ["O", 0.2895, 0.4579, 0.9585], ["O", 0.5346, 0.2672, 0.5844], ["Ca", 0.9146, 0.8677, 0.9168], ["Ca", 0.8343, 0.7979, 0.6917], ["Ca", 0.4362, 0.541, 0.8733], ["O", 0.1942, 0.2212, 0.53], ["Ca", 0.7, 0.4959, 0.4502], ["O", 0.9956, 0.5535, 0.769], ["O", 0.4052, 0.1421, 0.9433], ["Ca", 0.142, 0.1819, 0.4703], ["Ca", 0.3186, 0.931, 0.7696], ["O", 0.9839, 0.7671, 0.491], ["O", 0.579, 0.5973, 0.4114], ["Ca", 0.9909, 0.4096, 0.594], ["Ca", 0.4696, 0.4749, 0.9767], ["Ca", 0.8165, 0.5123, 0.5408], ["O", 0.1019, 0.6005, 0.4102], ["O", 0.953, 0.164, 0.4809], ["Ca", 0.015, 0.0602, 0.6311], ["O", 0.7336, 0.2703, 0.8976], ["O", 0.5523, 0.4096, 0.6583], ["Ca", 0.6087, 0.4379, 0.6031], ["O", 0.9943, 0.7024, 0.9088]]}, "definitions": "The barrier for holes is the channel's valence edge less the insulator's, and that for electrons is the insulator's conduction edge less the channel's. By our own rule, the glass's valence edge passes over one filled level for every 20 anions, which in oxides usually puts it 0.2 to 0.7 eV under the highest, and with nitrogen can put it further. Its conduction edge passes over up to as many empty levels that are spread over fewer than ten atoms.", "run_times": ["r²SCAN and HSE06 on the channel's crystal in our DFT code (8 atoms): 28 s on 16 vCPUs (AMD EPYC).", "melt, quench and vibrations of the glass with PET-MAD, 6 runs (112 atoms): 1,870 to 2,284 s each on 4 vCPUs (AMD EPYC).", "r²SCAN relaxation of the glass in our DFT code, 6 runs (112 atoms): 133 to 741 s each on 16 vCPUs (AMD EPYC).", "levels of the glass in our DFT code, once with HSE06 and twice with dielectric-dependent PBE0, 6 runs (112 atoms): 326 to 710 s each on 16 vCPUs (AMD EPYC, Intel Xeon).", "melt and quench of the insulator on the channel with PET-MAD, 10 runs (254 atoms): 542 to 1,240 s each on 16 vCPUs (AMD EPYC, Intel Xeon).", "r²SCAN relaxation of the stack in our DFT code, 10 runs (254 atoms): 349 to 692 s each on 16 vCPUs (AMD EPYC, Intel Xeon)."]}